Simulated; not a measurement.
{"formula": "Sr2DyNbO6", "space_group": "P2_1/c", "property": "point defect", "of": {"defect": "interstitial H"}, "method": {"name": "HSE06 supercell at one k-point, with the atoms held where r²SCAN left them after a search in PBEsol, and corrected for its size", "program": "VASP 6.6.1, with our DFT code for the band gap and the permittivities, and pydefect 0.10.1 for the correction", "known_error": "Hydrogen's levels were 0.09 eV from measured ones on average in eight semiconductors, though in wide gaps it came out deep where a shallow state is also seen."}, "notes": ["Charges from +1 to −1 were calculated, in a supercell of 80 atoms whose images lie 11.6 Å apart. There, at one mean-value k-point, away from Γ, VASP relaxed eleven defect structures with PBEsol, and then, with r²SCAN, the best at each charge that the defect held. A relaxation stops, often at its first step in the second functional, once it is predicted to gain under 4 meV more in the first or 8 meV in the second, and that gain is counted. One that runs out of steps may have up to 50 meV left. The size correction (after Kumagai and Oba) uses a static permittivity of 29 to 35 by axis.", "Only its likeliest places were calculated, so a lower one may have been missed. Only the nearest neighbours are listed, so longer bonds may be left out.", "In such a compound of Nb, HSE06's gap may be too wide as well as too narrow, and the levels' depths err with it.", "The remaining notes are on the crystal's structure and ground state.", "Dy is calculated as trivalent, with its 4f electrons held in the core, so their moment and levels are left out. Its PAW file is pslibrary's, regenerated with an added f projector that was set by agreement with VASP.", "The gap in r²SCAN is usually too narrow, but the 4f levels that are left out, above all Pr's and Tb's, can really lie inside a wide gap, and make the real one narrower still."], "values": {"host_band_gap_eV": 4.87, "stable_charges": [1, -1], "transition_levels": [{"charges": "+1/-1", "above_valence_band_eV": 4.21, "below_conduction_band_eV": 0.66}]}, "structure": {"cell": {"a": 5.806, "b": 5.887, "c": 10.067, "beta": 125.01}, "sites": [["Sr", "4e", 0.2583, 0.0375, 0.7496], ["Dy", "2a", 0, 0, 0], ["Nb", "2d", 0.5, 0, 0.5], ["O", "4e", 0.1837, 0.0243, 0.2654], ["O", "4e", 0.2676, 0.6968, 0.0416], ["O", "4e", 0.351, 0.2253, 0.0453]], "relaxed_in": "r²SCAN", "starting_structure": "a calculated one from the Open Quantum Materials Database"}, "ground_state": {"method": "r²SCAN", "program": "our DFT code", "energy_above_hull_meV_per_atom": 0, "magnetic_order_without_4f_moments": "none"}, "notes_on_the_results": {"notes": ["VASP then ran HSE06 on three of the defect's structures and on the perfect cell, with the atoms held. Those are the states that were stable in r²SCAN or might become so, and the hybrid hasn't tested any other charge. The valence-band top is the perfect cell's highest level, moved by r²SCAN's step from its k-point to the true top, and the gap of 4.9 eV is HSE06's by our DFT code. The 4f electrons of Dy are held in the core, so any band edge, level or trapping that they would bring is left out.", "As the Fermi level rises through the gap, the defect's charge goes from +1 to −1. (+1/−1) lies 4.21 eV above the valence-band top and 0.66 eV below the conduction-band bottom. It takes more than one electron at once (negative U), and there the charge 0 lies 0.28 eV higher.", "Counting from the valence-band top, the study from r²SCAN's energies, in the same gap, has (+1/−1) at 4.12 eV.", "At a charge of +1, it has 1 O at 1.00 Å. At a charge of −1, it has 1 Nb at 1.93 Å, 2 O at 2.12 to 2.17 Å, 1 Dy at 2.31 Å and 2 Sr at 2.40 to 2.47 Å, and one O atom has moved 0.8 Å away from it."]}, "run_times": {"this_property": ["Our DFT code, r²SCAN single point (20 atoms, 36 k-points): 15 s on 4 vCPUs (AMD EPYC).", "Our DFT code, HSE06 single point with band energies (20 atoms, 24 k-points, bands at 5 k-points): 1.9 min on 16 vCPUs (AMD EPYC).", "Our DFT code, r²SCAN single point with band energies (20 atoms, 64 k-points, bands at 4 k-points): 21 s on 4 vCPUs (AMD EPYC).", "Our DFT code, r²SCAN DFPT Γ-point phonons, permittivity and Born charges with their ground state (20 atoms, 36 k-points, 144-point k-mesh for the field's response in a reduced basis): 8.5 min on 16 vCPUs (AMD EPYC).", "pydefect, finite-size charge corrections, 19 runs: 2 to 3 s each on 4 vCPUs, summing to 40 s.", "Its runs, timed or not, include those on the perfect crystal, and the semilocal search for the defect's structures."]}}